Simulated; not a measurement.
{"formula": "La2Pd3Sn5", "space_group": "Ibam", "property": "Bader charges", "method": {"name": "r²SCAN, with Bader's analysis of the density", "program": "our DFT code", "known_error": "In our tests on over 100 crystals, our DFT code's and VASP's mean charges of an element differed by 0.01 e in the median, and by about 0.3 e at most, in perchlorates, where our DFT code's match a calculation with all the electrons."}, "notes": ["Sites are numbered by element in the order of the structure's list, and are given only where an element's atoms differ by 0.05 e or more.", "A Bader charge is not an oxidation state: in a salt it's usually smaller, and in an alloy it also counts how the atoms share the space.", "Our own script averages the atoms' charges, and gives any maximum of the density on a bond between two like atoms of a non-metal or metalloid to those atoms.", "Electrons between the atoms, as in an electride, count as an atom's unless the density has a maximum there.", "The values leave out spin–orbit coupling."], "structure": {"cell": {"a": 10.964, "b": 12.961, "c": 6.638}, "sites": [["La", "8j", 0.2323, 0.3625, 0], ["Pd", "4a", 0, 0, 0.25], ["Pd", "8j", 0.1079, 0.638, 0], ["Sn", "4b", 0.5, 0, 0.25], ["Sn", "8g", 0, 0.2286, 0.25], ["Sn", "8j", 0.1603, 0.0954, 0]], "relaxed_in": "r²SCAN", "starting_structure": "a calculated one from the Alexandria database"}, "values": {"mean_charges_e": {"La": 1.5, "Pd": -0.9, "Sn": -0.06}, "charges_of_unlike_sites_e": {"Pd1": -0.7, "Pd2": -1.0, "Sn1": 0.07, "Sn2": -0.08, "Sn3": -0.1}, "mean_basin_volumes_Å3": {"La": 24.0, "Pd": 22.3, "Sn": 24.2}}, "ground_state": {"method": "r²SCAN", "program": "our DFT code", "energy_above_hull_meV_per_atom": 0, "magnetic_order": "none"}, "run_times": {"this_property": ["Our DFT code, r²SCAN single point with Bader charges (20 atoms, 256 k-points): 52 s on 16 vCPUs (Intel Xeon)."]}}